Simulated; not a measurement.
{"formula": "Ba3Sb4", "space_group": "Fdd2", "property": "band gap", "method": {"name": "HSE06, without phonons or spin–orbit coupling, but for the values that name the coupling", "program": "dft"}, "notes": ["HSE06's band edges were sought on its k-mesh, at points where the ground state's bands lie at or near their edges, and where its own levels pointed to a narrower gap. So a place that symmetry doesn't fix is usually taken from those bands, and is only rough.", "The change that spin–orbit coupling makes to the gap is from HSE06 made self-consistent with it.", "In our tests on 16 gaps under 4 eV, HSE06 with the coupling was 0.2 eV narrower than measured on average, and it can be 1 eV narrower in an ionic crystal.", "Coordinates of k are in the reciprocal axes of the conventional cell."], "values": {"band_gap_eV": 0.82, "gap_type": "indirect", "valence_top_at": "near k = (0, 0, 0.4)", "conduction_bottom_at": "Γ", "least_direct_gap_eV": 0.98, "least_direct_gap_at": "Γ", "band_gap_with_spin_orbit_eV": 0.72, "least_direct_gap_with_spin_orbit_eV": 0.87}, "structure": {"cell": {"a": 16.561, "b": 20.052, "c": 6.666}, "sites": [["Ba", "8a", 0, 0, 0], ["Ba", "16b", 0.0033, 0.1664, 0.47], ["Sb", "16b", 0.0837, 0.3311, 0.4737], ["Sb", "16b", 0.0881, 0.496, 0.0035]], "relaxed_in": "r²SCAN+rVV10", "starting_structure": "a calculated one, made by putting other elements into a structure from the Materials Project or the Crystallography Open Database and relaxing it with the learned potential PET-OMat"}, "ground_state": {"method": "r²SCAN+rVV10", "program": "dft", "energy_above_hull_meV_per_atom": 0, "band_gap_eV": 0.57, "band_gap_with_spin_orbit_eV": 0.49, "magnetic_order": "none"}, "notes_on_the_results": {"on_the_method": {"known_error": "In our tests on 27 semiconductors to which it gave under 1 eV, HSE06 missed the measured gap by 0.2 eV on average."}}, "run_times": {"this_property": ["HSE06 single point with band energies, 2 runs (14 atoms, 45 k-points): 52 s (bands at 1 k-point) and 54 s (bands at 5 k-points) on 32 vCPUs (AMD EPYC).", "HSE06 single point with band energies (14 atoms, 12 k-points, bands at 2 k-points): 55 s on 16 vCPUs (AMD EPYC).", "HSE06+SOC single point with band energies (14 atoms, 12 k-points, bands at 2 k-points): 4.2 min on 32 vCPUs (AMD EPYC).", "Together these used 3.4 vCPU-hours."]}}